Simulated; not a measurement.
{"formula": "AgPb2IrO6", "space_group": "R3", "property": "electric field gradients and quadrupole couplings", "method": {"name": "r²SCAN", "program": "dft", "known_error": "These runs use the DFT code's usual PAW data, as the ground state did."}, "notes": ["The gradients are for atoms at rest. Vzz is the tensor's principal value of largest size. A coupling is the size of eQVzz/h, for the isotope's tabulated quadrupole moment Q (Stone, IAEA, INDC(NDS)-0833, 2021). A site's number counts its element's sites in the structure's order.", "Spin–orbit coupling is left out, which can move the gradients at and beside Pb and Ir. In our tests it moved some heavy elements' by next to nothing, and Bi's in Bi₂Se₃ by over half.", "We haven't compared a gradient at Pb1 and Pb2 with measurement, so the known error doesn't cover it.", "The gradients are those of the magnetic state, whose order, uneven filling of the orbitals or slight distortion can give a site a gradient or an asymmetry that the structure's symmetry forbids. Where it makes a site's atoms differ, the largest is given. An NQR line leaves out the hyperfine field of that order, which would split it.", "The gradient at Ir depends on how its open d shell is filled, which spin–orbit coupling, left out here, can change. In our tests on four salts of Fe with nearly degenerate d orbitals, the splittings were mostly 1.6 to 3 times too large.", "The remaining notes are on the crystal's structure and ground state.", "Without a U, r²SCAN can turn an insulating oxide or halide with moments into a metal.", "The magnetic orders were compared without spin–orbit coupling, which is strong on Ir, and can change which is lowest.", "r²SCAN can give a metal moments that are too large, or that the real one lacks, and can choose the wrong order."], "caution": "Some of these results are doubtful; see the notes after them.", "structure": {"cell": {"a": 5.741, "c": 14.878}, "sites": [["Ag", "3a", 0, 0, 0], ["Pb", "3a", 0, 0, 0.2214], ["Pb", "3a", 0, 0, 0.7417], ["Ir", "3a", 0, 0, 0.526], ["O", "9b", 0.0077, 0.7359, 0.6074], ["O", "9b", 0.0753, 0.3574, 0.1238]], "relaxed_in": "r²SCAN", "starting_structure": "a calculated one from the Alexandria database"}, "values": {"sites": {"Ag": {"Vzz_1e21_V_per_m2": 5.3, "asymmetry": 0.0}, "Pb1": {"Vzz_1e21_V_per_m2": 20.6, "asymmetry": 0.0}, "Pb2": {"Vzz_1e21_V_per_m2": 7.18, "asymmetry": 0.0}, "Ir": {"Vzz_1e21_V_per_m2": -3.85, "asymmetry": 0.0, "Vzz_axis": "along c", "isotope": "191Ir", "quadrupole_coupling_size_MHz": 76.0, "highest_NQR_line_MHz": 38.0}, "O1": {"Vzz_1e21_V_per_m2": -6.38, "asymmetry": 0.55, "isotope": "17O", "quadrupole_coupling_size_MHz": 3.95, "highest_NQR_line_MHz": 1.12}, "O2": {"Vzz_1e21_V_per_m2": -5.2, "asymmetry": 0.85, "isotope": "17O", "quadrupole_coupling_size_MHz": 3.22, "highest_NQR_line_MHz": 0.872}}}, "ground_state": {"method": "r²SCAN", "program": "dft", "energy_above_hull_meV_per_atom": 67, "magnetic_order": "antiferromagnetic"}, "notes_on_the_results": {"notes": ["By Löwdin's projections in the DFT code, Ir's d orbitals hold 6.74 electrons, and dxy + dx²−y² − (dxz + dyz)/2 − dz² is −0.07, with z along the axis of Vzz. These counts move charge from anions to cations, so they compare only between sites with like neighbours, and to about 0.03 electron. A positive imbalance makes Vzz more positive, but uneven p orbitals, which aren't counted, often outweigh it.", "The gradient at Ir is less sure than the known error says.", "At Ag, Pb1, Pb2, O1 and O2, a coarser mesh of k-points may change the gradient by up to a quarter, or by 0.04 × 10²¹ V/m² where it is small.", "Where the asymmetry is near 1, Vzz's sign and axis say little.", "The remaining notes are on the crystal's structure and ground state.", "Against the structure on which the magnetic orders were first compared, the lowest one's relaxation strains the crystal by up to 1.3%.", "Spin–orbit coupling takes the ground state's density of states at the Fermi level from 0.22 to 0.44 per eV per atom.", "Spin–orbit coupling takes the ground state's largest spin moment from 0.57 to 0.32 μB."]}, "run_times": {"this_property": ["r²SCAN single point with electric field gradients (20 atoms, 864 k-points, spin-polarised): 4.0 min on 16 vCPUs (Intel Xeon).", "r²SCAN single point with electric field gradients on a coarser k-mesh as a check (20 atoms, 392 k-points, spin-polarised): 70 s on 16 vCPUs (Intel Xeon).", "r²SCAN single point (20 atoms, 392 k-points, spin-polarised): 3.5 min on 16 vCPUs (Intel Xeon).", "Together these used 2.3 vCPU-hours."]}}